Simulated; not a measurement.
{"formula": "HfZrO4", "space_group": "P-1", "property": "shifts of the vibrations at Γ with pressure", "method": {"name": "harmonic modes at Γ, from force constants by perturbation theory in r²SCAN, in cells with 2% less and more volume, with the shape and atoms relaxed", "program": "The DFT code, with our own scripts for the modes and their slopes", "known_error": "In our tests on 14 insulators without moments, half of 62 measured slopes, all under 10 cm⁻¹ per GPa, were met within 0.4, and nine in ten within 1.1."}, "notes": ["A Grüneisen parameter is −d ln ν/d ln V, and a slope is that times the frequency over the bulk modulus, both at zero pressure and 0 K.", "In our tests, two codes' Grüneisen parameters differed by up to 0.15 for lines above 170 cm⁻¹, and mostly by up to 0.4 for those from 90 to 150, and none under 90 was compared. For a line near 90 cm⁻¹ that pressure softens fast, they were −5.9 and −4.4.", "Polar modes are taken at their transverse frequencies.", "The cell's angles change too, so the axes' changes needn't add up to the volume's.", "The values leave out spin–orbit coupling.", "The remaining notes are on the crystal's structure and ground state.", "The gap in r²SCAN is typically 20 to 30% too narrow, by our tests."], "values": {"highest_mode_slope_cm-1_per_GPa": null, "highest_mode_gruneisen_parameter": null, "least_gruneisen_parameter_of_modes_from_50_cm-1": null, "modes": [{"frequency_cm-1": 109, "symmetry": "Ag", "allowed_in": "Raman", "gruneisen_parameter": null, "slope_cm-1_per_GPa": null, "kinetic_energy_and_motion": "O 90%"}, {"frequency_cm-1": 137, "symmetry": "Ag", "allowed_in": "Raman", "gruneisen_parameter": 1.9, "slope_cm-1_per_GPa": 1.4, "kinetic_energy_and_motion": "Hf 89%"}, {"frequency_cm-1": 147, "symmetry": "Ag", "allowed_in": "Raman", "gruneisen_parameter": 1.9, "slope_cm-1_per_GPa": 1.5, "kinetic_energy_and_motion": "Hf 72%, Zr 26%"}, {"frequency_cm-1": 153, "symmetry": "Au", "allowed_in": "infrared", "gruneisen_parameter": 2.1, "slope_cm-1_per_GPa": 1.7, "kinetic_energy_and_motion": "Zr 55%, Hf 40%"}, {"frequency_cm-1": 157, "symmetry": "Ag", "allowed_in": "Raman", "gruneisen_parameter": 1.7, "slope_cm-1_per_GPa": 1.4, "kinetic_energy_and_motion": "Hf 68%, Zr 21%"}, {"frequency_cm-1": 206, "symmetry": "Ag", "allowed_in": "Raman", "gruneisen_parameter": 1.12, "slope_cm-1_per_GPa": 1.2, "kinetic_energy_and_motion": "Zr 87%"}, {"frequency_cm-1": 211, "symmetry": "Au", "allowed_in": "infrared", "gruneisen_parameter": 1.28, "slope_cm-1_per_GPa": 1.5, "kinetic_energy_and_motion": "Hf 40%, Zr 38%, O 22%"}, {"frequency_cm-1": 225, "symmetry": "Au", "allowed_in": "infrared", "gruneisen_parameter": 2.63, "slope_cm-1_per_GPa": 3.2, "kinetic_energy_and_motion": "O 79%, Zr 20%"}, {"frequency_cm-1": 250, "symmetry": "Au", "allowed_in": "infrared", "gruneisen_parameter": null, "slope_cm-1_per_GPa": null, "kinetic_energy_and_motion": "O 86%"}, {"frequency_cm-1": 278, "symmetry": "Ag", "allowed_in": "Raman", "gruneisen_parameter": 2.09, "slope_cm-1_per_GPa": 3.1, "kinetic_energy_and_motion": "Zr 43%, O 28%, Hf 28%"}, {"frequency_cm-1": 284, "symmetry": "Au", "allowed_in": "infrared", "gruneisen_parameter": 2.52, "slope_cm-1_per_GPa": 3.9, "kinetic_energy_and_motion": "O 44%, Zr 38%, Hf 19%"}, {"frequency_cm-1": 311, "symmetry": "Au", "allowed_in": "infrared", "gruneisen_parameter": 0.87, "slope_cm-1_per_GPa": 1.5, "kinetic_energy_and_motion": "O 85%; stretches Zr–O and Hf–O"}, {"frequency_cm-1": 313, "symmetry": "Ag", "allowed_in": "Raman", "gruneisen_parameter": 1.61, "slope_cm-1_per_GPa": 2.7, "kinetic_energy_and_motion": "Zr 62%, O 31%"}, {"frequency_cm-1": 327, "symmetry": "Ag", "allowed_in": "Raman", "gruneisen_parameter": 1.98, "slope_cm-1_per_GPa": 3.5, "kinetic_energy_and_motion": "O 53%, Zr 34%"}, {"frequency_cm-1": 329, "symmetry": "Ag", "allowed_in": "Raman", "gruneisen_parameter": null, "slope_cm-1_per_GPa": null, "kinetic_energy_and_motion": "O 96%"}, {"frequency_cm-1": 329, "symmetry": "Au", "allowed_in": "infrared", "gruneisen_parameter": 1.81, "slope_cm-1_per_GPa": 3.2, "kinetic_energy_and_motion": "O 81%; stretches Hf–O and Zr–O"}, {"frequency_cm-1": 344, "symmetry": "Au", "allowed_in": "infrared", "gruneisen_parameter": 2.64, "slope_cm-1_per_GPa": 4.9, "kinetic_energy_and_motion": "O 84%; stretches Zr–O"}, {"frequency_cm-1": 370, "symmetry": "Ag", "allowed_in": "Raman", "gruneisen_parameter": 1.29, "slope_cm-1_per_GPa": 2.6, "kinetic_energy_and_motion": "O 91%; stretches Zr–O and Hf–O"}, {"frequency_cm-1": 388, "symmetry": "Ag", "allowed_in": "Raman", "gruneisen_parameter": 1.6, "slope_cm-1_per_GPa": 3.4, "kinetic_energy_and_motion": "O 98%; stretches Hf–O and Zr–O"}, {"frequency_cm-1": 392, "symmetry": "Au", "allowed_in": "infrared", "gruneisen_parameter": 2.33, "slope_cm-1_per_GPa": 4.9, "kinetic_energy_and_motion": "O 76%; stretches Hf–O"}, {"frequency_cm-1": 402, "symmetry": "Au", "allowed_in": "infrared", "gruneisen_parameter": 0.97, "slope_cm-1_per_GPa": 2.1, "kinetic_energy_and_motion": "O 88%; stretches Zr–O"}, {"frequency_cm-1": 480, "symmetry": "Ag", "allowed_in": "Raman", "gruneisen_parameter": null, "slope_cm-1_per_GPa": null, "kinetic_energy_and_motion": "O 99%; stretches Zr–O and Hf–O"}, {"frequency_cm-1": 485, "symmetry": "Au", "allowed_in": "infrared", "gruneisen_parameter": null, "slope_cm-1_per_GPa": null, "kinetic_energy_and_motion": "O 98%; stretches Zr–O and Hf–O"}, {"frequency_cm-1": 498, "symmetry": "Au", "allowed_in": "infrared", "gruneisen_parameter": 1.15, "slope_cm-1_per_GPa": 3.1, "kinetic_energy_and_motion": "O 98%; stretches Hf–O and Zr–O"}, {"frequency_cm-1": 502, "symmetry": "Ag", "allowed_in": "Raman", "gruneisen_parameter": null, "slope_cm-1_per_GPa": null, "kinetic_energy_and_motion": "O 100%; stretches Hf–O and Zr–O"}, {"frequency_cm-1": 541, "symmetry": "Ag", "allowed_in": "Raman", "gruneisen_parameter": 1.26, "slope_cm-1_per_GPa": 3.7, "kinetic_energy_and_motion": "O 99%; stretches Hf–O and Zr–O"}, {"frequency_cm-1": 558, "symmetry": "Ag", "allowed_in": "Raman", "gruneisen_parameter": 1.09, "slope_cm-1_per_GPa": 3.3, "kinetic_energy_and_motion": "O 100%; stretches Hf–O and Zr–O"}, {"frequency_cm-1": 582, "symmetry": "Au", "allowed_in": "infrared", "gruneisen_parameter": 1.39, "slope_cm-1_per_GPa": 4.4, "kinetic_energy_and_motion": "O 99%; stretches Hf–O and Zr–O"}, {"frequency_cm-1": 616, "symmetry": "Ag", "allowed_in": "Raman", "gruneisen_parameter": 1.4, "slope_cm-1_per_GPa": 4.7, "kinetic_energy_and_motion": "O 100%; stretches Hf–O and Zr–O"}, {"frequency_cm-1": 644, "symmetry": "Ag", "allowed_in": "Raman", "gruneisen_parameter": 1.04, "slope_cm-1_per_GPa": 3.6, "kinetic_energy_and_motion": "O 99%; stretches Hf–O and Zr–O"}, {"frequency_cm-1": 646, "symmetry": "Au", "allowed_in": "infrared", "gruneisen_parameter": 1.16, "slope_cm-1_per_GPa": 4.1, "kinetic_energy_and_motion": "O 100%; stretches Zr–O and Hf–O"}, {"frequency_cm-1": 722, "symmetry": "Au", "allowed_in": "infrared", "gruneisen_parameter": 1.1, "slope_cm-1_per_GPa": 4.3, "kinetic_energy_and_motion": "O 99%; stretches Hf–O and Zr–O"}, {"frequency_cm-1": 759, "symmetry": "Ag", "allowed_in": "Raman", "gruneisen_parameter": null, "slope_cm-1_per_GPa": null, "kinetic_energy_and_motion": "O 99%; stretches Hf–O and Zr–O"}], "bulk_modulus_GPa": 185, "percent_change_of_axes_for_1_percent_of_volume": {"a": 0.42, "b": 0.06, "c": 0.56}}, "structure": {"cell": {"a": 5.134, "b": 5.204, "c": 5.313, "alpha": 89.89, "beta": 80.57, "gamma": 89.85}, "sites": [["Hf", "2i", 0.223, 0.4588, 0.2084], ["Zr", "2i", 0.2246, 0.0427, 0.7095], ["O", "2i", 0.0505, 0.7553, 0.9783], ["O", "2i", 0.052, 0.7404, 0.4781], ["O", "2i", 0.429, 0.1673, 0.3436], ["O", "2i", 0.4319, 0.3343, 0.8448]], "relaxed_in": "r²SCAN", "starting_structure": "an ordered model of a disordered alloy, made by putting other elements into a structure from the Materials Project or the Crystallography Open Database and relaxing it with the learned potential PET-OMat"}, "ground_state": {"method": "r²SCAN", "program": "dft", "energy_above_hull_meV_per_atom": 0, "magnetic_order": "none"}, "notes_on_the_results": {"notes": ["The lines at 109, 250, 329, 480, 485, 502 and 759 cm⁻¹ move too unevenly on the two sides to have a single slope. Squeezing and stretching give Grüneisen parameters of 10.43 and −1.39 at 109 cm⁻¹; 1.22 and 0.35 at 250 cm⁻¹; 1.55 and 0.58 at 329 cm⁻¹; 0.05 and 0.57 at 480 cm⁻¹; 0.24 and 0.76 at 485 cm⁻¹; 0.15 and 0.63 at 502 cm⁻¹; 0.54 and 0.95 at 759 cm⁻¹. Any other figure for such a line is the mean of the two sides', and counts as no value.", "A separate calculation of its harmonic spectrum, by frozen waves, found no imaginary mode at its own wavevectors."]}, "run_times": {"this_property": ["r²SCAN relaxation in a fixed cell, 11 runs (12 atoms, 280 k-points): from 7 s (1 step) to 32 s (5 steps) on 16 vCPUs (AMD EPYC), summing to 4.3 min.", "r²SCAN DFPT Γ-point phonons with their ground state, 3 runs (12 atoms, 72 k-points): 19 to 26 s each on 16 vCPUs (AMD EPYC), summing to 65 s.", "Together these used 86 vCPU-minutes."]}}